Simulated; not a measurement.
{"formula": "Y2RuGa8", "space_group": "P4/mmm", "property": "optical response and colour of a metal", "method": {"name": "r²SCAN", "program": "dft", "known_error": "In our tests on 21 metals, its reflectance near 633 nm missed the measured one by 4 percentage points in the median, but by 19 to 28 in copper, TiN and AuAl₂, and in an earlier test by 38 in VN."}, "notes": ["The spectrum is that of independent particles, without local fields or spin–orbit coupling. The free electrons' damping isn't calculated, but taken as 0.1 eV. The transitions between bands are smeared by 0.1 eV, and their lifetimes, which would smooth peaks and dips, are left out.", "A reflectance is a flat surface's at normal incidence, and the colour is that of its mirror reflection in daylight. They and ε are means over polarisations. The film is free-standing and has that mean ε, and the sunlight is AM1.5G. The sphere is far smaller than the wavelength, and a value for a range is a mean over photon energy.", "The lowest plasmon is taken as the first energy at which ε₁ rises through zero with an ε₂ under 2, or under 5 if that zero is sharp. The strongest peak of energy loss can lie far higher. Over 8 eV ε₁ often grazes zero, so the plasmon can be many eV wide, and another zero could have counted. Its energy hasn't been tested against measurement."], "structure": {"cell": {"a": 4.259, "c": 11.164}, "sites": [["Y", "2g", 0, 0, 0.3081], ["Ru", "1a", 0, 0, 0], ["Ga", "2e", 0, 0.5, 0.5], ["Ga", "2h", 0.5, 0.5, 0.3051], ["Ga", "4i", 0, 0.5, 0.1199]], "relaxed_in": "r²SCAN", "starting_structure": "a calculated one from the Alexandria database"}, "values": {"unscreened_plasma_energy_of_free_electrons_eV": 4.75, "least_unscreened_plasma_energy_over_polarisations_eV": 3.81, "polarisation_of_plasmon_and_onset": "across c", "lowest_plasmon_eV": 14.55, "interband_onset_eV": null, "reflectance_percent": {"450 nm": 60, "550 nm": 64, "633 nm": 63, "650 nm": 63}, "permittivity_at_633_nm": {"ε1": -4.9, "ε2": 29}, "interband_ε2": {"0.5 eV": 58, "0.75 eV": 48, "1 eV": 41, "1.25 eV": 37, "1.5 eV": 33, "2 eV": 28, "3 eV": 16, "5 eV": 6.8}, "plasmonic_quality_−ε1/ε2_at_633_nm": 0.17, "colour_CIELAB": {"L*": 84, "a*": -1, "b*": 2, "C*": 3}, "sunlight_absorbed_by_an_opaque_piece_percent": 36, "daylight_through_a_10_nm_film_percent": 16, "width_of_hyperbolic_range_eV": 0.0, "absorption_of_a_small_sphere_in_water_um2_per_um3": {"400 to 700 nm": 12, "700 to 1350 nm": 4.0}, "mean_interband_ε2_from_800_to_2500_nm": 42}, "ground_state": {"method": "r²SCAN", "program": "dft", "energy_above_hull_meV_per_atom": 45, "magnetic_order": "none"}, "notes_on_the_results": {"notes": ["The free electrons' plasma energy is 4.75 eV (5.2 across c and 3.8 along c). The plasmon is given for light polarised across c, where the crystal conducts best. That polarisation's ε₁ first rises through zero at 1.19 eV, but with an ε₂ of 30 that is too damped to count as a plasmon. The lowest zero that is sharp, or has little loss, is the plasmon at 14.55 eV.", "For light polarised across c, the ε₂ of the transitions between bands is already over 1 at 0.3 eV, the lowest energy that is looked at, so no onset is given. A clear window, in which it stays under 1 just above the plasmon, is looked for only where the plasmon lies under 5 eV.", "At 633 nm, by axis, ε is −8.2 + 30i across c and 1.6 + 27i along c. Depending on the polarisation, it reflects 65% across c and 57% along c, a contrast of 8 points.", "The absorption of a small sphere of it in water has no strong, clear peak between 0.5 and 5 eV, but rises to 79 μm² per μm³ by 5 eV. The sphere's plasmon needs ε₁ near −3.5 and a small ε₂.", "From 1.20 eV to 1.65 eV, ε₁ is negative for one polarisation and positive for another, and that is the widest of several such stretches. But to count as hyperbolic it has to be larger in size than ε₂ in both, and no such range is 0.05 eV wide. Within that stretch it comes nearest at 1.40 eV, where ε is 4.8 + 34i across c and −16 + 36i along c."]}, "run_times": {"this_property": ["r²SCAN single point with independent-particle optics (11 atoms, 294 k-points, 147-point k-mesh for the optics, 149 bands, k·p interpolation between the k-points): 97 s on 4 vCPUs (AMD EPYC)."]}}